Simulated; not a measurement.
{"formula": "SnGeVO6", "space_group": "P4_2nm", "property": "electric field gradients and quadrupole couplings", "method": {"name": "r²SCAN+U (U = 1 eV on V)", "program": "dft", "known_error": "In our tests on 74 crystals, none a known magnet or with a U, 83 quadrupole couplings lay typically 10% from the measured ones, but small ones can be far off, and in four salts with nearly degenerate d orbitals Fe's Mössbauer splittings were mostly 1.6 to 3 times too large."}, "notes": ["The gradients are for atoms at rest. Vzz is the tensor's principal value of largest size. A coupling is the size of eQVzz/h, for the isotope's tabulated quadrupole moment Q (Stone, IAEA, INDC(NDS)-0833, 2021). A site's number counts its element's sites in the structure's order.", "Spin–orbit coupling is left out, which can move the gradients at and beside Sn. In our tests it moved some heavy elements' by next to nothing, and Bi's in Bi₂Se₃ by over half.", "The gradients are those of the magnetic state, whose order, uneven filling of the orbitals or slight distortion can give a site a gradient or an asymmetry that the structure's symmetry forbids. Where it makes a site's atoms differ, the largest is given. An NQR line leaves out the hyperfine field of that order, which would split it.", "The remaining notes are on the crystal's structure and ground state.", "r²SCAN+U can choose the wrong magnetic order, or give one to a crystal that really has none.", "A U can give moments to a compound with one d electron that really has none, as it does the metal SrVO₃, and VO₂, whose ions really pair."], "caution": "The crystal's structure or ground state is in some doubt; see the notes after the results.", "structure": {"cell": {"a": 4.534, "c": 9.077}, "sites": [["Sn", "2a", 0, 0, 0], ["Ge", "2a", 0, 0, 0.3342], ["V", "2a", 0, 0, 0.6663], ["O", "4c", 0.1835, 0.1835, 0.4981], ["O", "4c", 0.2012, 0.2012, 0.178], ["O", "4c", 0.2051, 0.2051, 0.8273]], "relaxed_in": "r²SCAN+U (U = 1 eV on V)", "starting_structure": "a calculated one from the Alexandria database"}, "values": {"sites": {"Sn": {"Vzz_1e21_V_per_m2": 5.91, "asymmetry": 0.04}, "Ge": {"Vzz_1e21_V_per_m2": 2.56, "asymmetry": 0.17, "isotope": "73Ge", "quadrupole_coupling_size_MHz": 12.1, "highest_NQR_line_MHz": 2.02}, "V": {"Vzz_1e21_V_per_m2": 8.95, "asymmetry": 0.21, "Vzz_axis": "at right angles to c (towards a neighbouring O)", "isotope": "51V", "quadrupole_coupling_size_MHz": 11.3, "highest_NQR_line_MHz": 2.4}, "O1": {"Vzz_1e21_V_per_m2": -7.11, "asymmetry": 0.56, "isotope": "17O", "quadrupole_coupling_size_MHz": 4.4, "highest_NQR_line_MHz": 1.25}, "O2": {"Vzz_1e21_V_per_m2": -9.02, "asymmetry": 0.28, "isotope": "17O", "quadrupole_coupling_size_MHz": 5.58, "highest_NQR_line_MHz": 1.65}, "O3": {"Vzz_1e21_V_per_m2": -8.88, "asymmetry": 0.68, "isotope": "17O", "quadrupole_coupling_size_MHz": 5.49, "highest_NQR_line_MHz": 1.53}}}, "ground_state": {"method": "r²SCAN+U", "program": "dft", "energy_above_hull_meV_per_atom": 23, "magnetic_order": "antiferromagnetic"}, "notes_on_the_results": {"notes": ["By Löwdin's projections, V's d orbitals hold 3.10 electrons, and dxy + dx²−y² − (dxz + dyz)/2 − dz² is +0.59, with z along the axis of Vzz. These counts move charge from anions to cations, so they compare only between sites with like neighbours, and to about 0.03 electron. A positive imbalance makes Vzz more positive, but uneven p orbitals, which aren't counted, often outweigh it.", "The remaining notes are on the crystal's structure and ground state.", "The electrons with a U may settle in several states, and this is the lowest that a search found in this cell."]}, "run_times": {"this_property": ["r²SCAN+U single point with electric field gradients (18 atoms, 192 k-points, spin-polarised): 27 s on 16 vCPUs (AMD EPYC).", "r²SCAN+U single point (18 atoms, 192 k-points, spin-polarised): 38 s on 16 vCPUs (AMD EPYC).", "Together these used 17 vCPU-minutes."]}}